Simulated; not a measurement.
{"formula": "RbPaNpO6", "space_group": "Imma", "property": "relaxed structure and formation energy", "method": {"name": "r²SCAN", "program": "dft", "known_error": "On compounds of Pa to Cm in our tests, with or without rVV10, it missed over 50 measured formation enthalpies by 0.07 to 0.08 eV per atom and 147 volumes by 2.2% on average."}, "notes": ["A learned potential took the relaxation's first steps, and DFT finished it. No distortion of lower symmetry was looked for, except any that an order of spins or orbitals brings, so the crystal may be unstable against one.", "The values with spin–orbit coupling rest on a further run, with no atom moved and the spins started along c. All the others leave it out. With Pa to Cm we haven't tested the coupling's effect on the formation energy against measurement, and it can differ much between functionals and between programs.", "The hull is built from a list of measured and predicted phases of these elements, in the same method. Most of those were relaxed by a learned potential and then loosely by DFT, which in a few left the potential's cell as it was.", "In our tests the cohesive energies of Th to Cm missed by up to 1 eV per atom.", "A label such as O1 counts that element's sites, in the structure's order.", "The formation energy is relative to bcc Rb, tetragonal Pa, α-Np and O₂ molecules.", "Our list of phases has no other structure of this formula, so none was compared.", "Few compounds of Pa have been made, so a missing competing phase is likelier than usual.", "A partly filled 5f shell has several states in r²SCAN, and a calculation can end in one that is up to 0.1 eV per atom above the lowest, with another gap and another ranking of the magnetic orders.", "The moments on neptunium are the spins alone, without the orbital moment, which opposes the spin and is usually as large or larger. The real moments on neptunium, and their order, may be quite different, or they may vanish.", "Protactinium and neptunium have no stable isotopes, so this crystal is radioactive.", "Its gap is called direct or indirect in the zone of the magnetic cell, which is twice as large as the crystal's primitive cell and folds its bands. r²SCAN puts the filled 5f levels of neptunium too high and the empty ones too low, so the real gap may be much wider than r²SCAN's, as it was by 1.5 to 2 eV in our tests of three dioxides.", "With spin–orbit coupling a gap in r²SCAN is usually too narrow, so it needn't be nearer the real one than the gap without.", "r²SCAN can choose the wrong magnetic order, or give one to a crystal that really has none."], "caution": "Some of these results are doubtful; see the notes after them.", "values": {"formation_energy_eV_per_atom": -3.193, "energy_above_hull_meV_per_atom": 63, "cohesive_energy_eV_per_atom": 6.36, "band_gap_eV": 1.99, "gap_is_direct": true, "least_direct_gap_eV": 1.99, "density_g_per_cm3": 6.15, "volume_Å3_per_atom": 19.48, "magnetic_order": "antiferromagnetic", "kind_of_order_is_decided_in_this_method": true, "net_moment_μB_per_formula_unit": 0.0, "formation_energy_with_spin_orbit_eV_per_atom": -3.237, "band_gap_with_spin_orbit_eV": 1.64, "dimensions_of_bonding": 3, "is_polar": false, "nearest_neighbours_Å": {"Np–O": 2.04, "Pa–O": 2.14, "Rb–O": 3.34}, "neighbours": {"Rb": "18 O at 3.34 to 4.03 Å", "Pa": "6 O (2 at 2.14 and 4 at 2.19 Å) [PaO₆ octahedron]", "Np": "6 O (4 at 2.04 and 2 at 2.09 Å) [NpO₆ octahedron]", "O1": "2 Pa at 2.14 Å (136° apart) and 1 Rb at 3.34 Å", "O2": "2 Np at 2.09 Å (143° apart) and 1 Rb at 3.56 Å", "O3": "1 Np at 2.04 Å, 1 Pa at 2.19 Å and 3 Rb (1 at 3.46, 1 at 3.99 and 1 at 4.03 Å)"}, "shortest_distances_of_other_pairs_Å": {"Pa–Np": 3.95, "Pa–Pa": 3.96, "Np–Np": 3.97}, "lowest_mixture_of_other_formulas": [{"formula": "Rb2Np2O7", "space_group": "Imma", "share_of_atoms": 0.611, "formation_energy_eV_per_atom": -2.879, "structure_is_by_analogy": true}, {"formula": "Pa2O5", "space_group": "R-3m", "share_of_atoms": 0.389, "formation_energy_eV_per_atom": -3.848, "structure_is_from": "our own calculations"}], "energy_above_that_mixture_meV_per_atom": 63}, "structure": {"cell": {"a": 7.915, "b": 7.938, "c": 11.164}, "sites": [["Rb", "4e", 0, 0.25, 0.6219], ["Pa", "4c", 0.25, 0.25, 0.25], ["Np", "4a", 0, 0, 0], ["O", "4e", 0, 0.25, 0.3223], ["O", "4e", 0, 0.25, 0.9412], ["O", "16j", 0.184, 0.051, 0.123]], "relaxed_in": "r²SCAN", "before_relaxation": {"source": "a calculated one from the Alexandria database", "space_group": "Imma", "cell": {"a": 7.966, "b": 7.985, "c": 11.241}, "sites": [["Rb", "4e", 0, 0.25, 0.6227], ["Pa", "4c", 0.25, 0.25, 0.25], ["Np", "4a", 0, 0, 0], ["O", "4e", 0, 0.25, 0.3217], ["O", "4e", 0, 0.25, 0.9412], ["O", "16j", 0.1841, 0.0515, 0.1231]]}}, "notes_on_the_results": {"notes": ["Through its 6 O, Pa shares corners with 2 Pa (Pa–O–Pa 136°) and 4 Np. Through its 6 O, Np shares corners with 4 Pa and 2 Np (Np–O–Np 143°). That count leaves out Rb.", "Its band edges weren't searched for again with spin–orbit coupling, so its gap with that may be too wide."]}, "run_times": {"relaxation_and_ground_state": ["The learned potential PET-OMat, first guess at the structure, which DFT may not use (18 atoms): 10 s on 4 vCPUs (Intel Xeon).", "r²SCAN single point, 8 runs: from 23 s (18 atoms, 16 k-points, light settings) to 2.8 min (36 atoms, 8 k-points, spin-polarised, light settings) on 4 vCPUs (Intel Xeon), summing to 11 min.", "r²SCAN single point, 12 runs (spin-polarised): from 19 s to 93 s (both of those: 36 atoms, 16 k-points, light settings) on 16 vCPUs, summing to 9.9 min.", "r²SCAN relaxation (18 atoms, 3×3×3 k-mesh, spin-polarised, 5 steps): 42 s on 16 vCPUs (Intel Xeon).", "r²SCAN single point with band energies, 3 runs (36 atoms, spin-polarised): from 43 s (8 k-points, bands at 13 k-points) to 1.8 min (64 k-points, bands at 40 k-points) on 16 vCPUs (Intel Xeon), summing to 4.2 min.", "r²SCAN+SOC single point with band energies (36 atoms, 8 k-points, bands at 13 k-points): 12 min on 16 vCPUs (Intel Xeon).", "Together these used 7.8 vCPU-hours."]}}